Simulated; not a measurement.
{"reaction": "IrCl(cod) → IrCl + cod", "what": "Loss of cod from chloro(1,5-cyclooctadiene)iridium as a neutral molecule, in the gas", "ligands": {"cod": "1,5-cyclooctadiene"}, "about": "Each species is calculated as one uncharged molecule in vacuum, in its lowest form found, whatever its form in a real solid, liquid or vapour. Molecules are chosen to fill series, and some have never been made.", "series": ["Loss of cod from Ir(cod)Z as a neutral molecule, in the gas"], "method": {"program": "The DFT code, in Gaussian basis sets, with all electrons and scalar relativity (X2C).", "structures": "Shapes, conformers and spins were searched with the learned potential OrbMol-v2. The lowest few of each spin were then relaxed in PBE0-D3(BJ), which also gave the harmonic vibrations. That used x2c-TZVPPall on C and H, and the energies' basis on other atoms.", "energies": "Single points on those structures, each with a search for lower electronic states, in x2c-TZVPPall (quadruple zeta from K on) with added diffuse functions, and with no counterpoise correction. Open shells are unrestricted, and so is a singlet where that lowers it. Each species has the spin that is lowest in ωB97M-V, which is the main method. ωB97M(2) is a double hybrid. Its second-order term can fail badly for a partly filled d shell, above all in the first row.", "CCSD(T)": "On restricted Hartree–Fock orbitals, in x2c-TZVPPall, plus MP2's change on going to x2c-QZVPPall with added diffuse functions. Hf to Hg instead have cc-pwCVTZ-PP and cc-pwCVQZ-PP, with core potentials. The valence is correlated, with any shells just under it, and the rest is frozen. It isn't extrapolated to a complete basis.", "thermal_terms": "An ideal gas at 1 bar, of rigid rotors with PBE0-D3(BJ)'s unscaled harmonic vibrations. The entropy of modes under about 100 cm⁻¹ is damped by Grimme's formula. Only one conformer counts, so entropies and free energies of floppy molecules are rough. All the methods share these terms, and the spin–orbit shift.", "charges_and_bond_orders": "Intrinsic charges and spin populations come from the DFT code's own form of intrinsic atomic orbitals, and bond orders are Wiberg–Mayer indices in similar orbitals.", "spin_orbit_coupling": "Its shift is that of self-consistent two-component PBE0, in a triple-zeta basis with spin–orbit core potentials on heavy atoms. A light degenerate radical has its first-order lowering instead, and a free F, Cl or Br atom has its hydride's shift plus that lowering (an atom's from the DFT code's built-in PBE atom)."}, "check_against_measurements": "This reaction counts as unchecked, as the check had too few cases like it. On 25 measured binding enthalpies of neutral ligands (mostly CO on transition metals, and amines and ethers on group 13), ωB97M-V is off by a mean of 13 kJ/mol (12%), and misses the marks that were set beforehand.", "check_of_the_search": "Of 139 random reactions that were searched again, with 2.5 times the effort and other random starts, 0 of 263 species and 2 of 32 saddles came out over 4 kJ/mol lower. The largest fall in a barrier was 41 kJ/mol (13%). The reaction enthalpies moved by a mean of 0.1 kJ/mol (0.04%). That leaves out 1 whose repeat hadn't ended.", "doubts": ["IrCl has a degenerate ground state, whose spin–orbit lowering (about 63 kJ/mol to first order) is treated only roughly, and may be missed in part or wholly. Every method shares that error.", "Some of these results are doubtful; see the notes after them."], "products_less_reactants": {"enthalpy_at_298_K_kJ_per_mol": {"ωB97M-V": 396.5, "PBE0-D3(BJ)": 435.8, "r²SCAN-D4": 443.6, "ωB97M(2)": 464.6, "CCSD(T)": 446.1}, "agreement": "The 5 values agree on its sign. They span 68 kJ/mol, or 17% of ωB97M-V's.", "its_parts_kJ_per_mol": {"ωB97M-V electronic energy": 433.7, "spin–orbit shift": -33.3, "PBE0-D3(BJ) zero-point energy": -7.6, "heating to 298 K": 3.7}, "PBE0-D3(BJ)_entropy_at_298_K_J_per_mol_K": 191, "ωB97M-V_Gibbs_energy_at_1_bar_kJ_per_mol": {"298 K": 340, "500 K": 300, "700 K": 262}, "D3(BJ)_dispersion's_part_of_PBE0's_value_kJ_per_mol": 20.4}, "the_broken_bond_in_PBE0-D3(BJ)": {"ligand": "cod", "binds": "by 4 of its 4 possible donor atoms", "distances_Å": {"Ir–C": [2.041, 2.045, 2.084, 2.104]}, "sum_of_those_bonds'_orders": 2.62, "ligand's_intrinsic_charge_e": -0.11, "ligand's_Bader_charge_e": 0.0, "electronic_energy_to_part_the_unrelaxed_fragments_kJ_per_mol": 630, "their_relaxation_afterwards_kJ_per_mol": {"the rest": -11, "the ligand": -146}}, "ceilings_on_the_rate": {"method": "A rough ceiling, as no path was searched: the equilibrium constant, times the rate at which the two products would rejoin if every collision of hard spheres 5 Å across did so, and at most kT/h. A barrier to rejoining, a change of spin or the need to line up makes the real rate lower, perhaps by powers of ten. It's the forward rate alone, in the high-pressure limit, so a small molecule at a reactor's pressure can be far slower, and a surface far faster. The rates aren't checked against measurements, and an error of 10 kJ/mol changes one 8-fold at 300 °C. The methods share their entropies, whose error can be tenfold too, and isn't in the spread.", "200 °C": {"log10_of_the_rate_per_s": {"ωB97M-V": -24.1, "PBE0-D3(BJ)": -28.4, "r²SCAN-D4": -29.3, "ωB97M(2)": -31.6, "CCSD(T)": -29.5}, "spread_across_methods_in_powers_of_ten": 7.5, "in_ωB97M-V": {"set_by": "the products' parting", "ΔH_kJ_per_mol": 396, "log10_of_the_prefactor_of_exp(−ΔH/RT)_per_s": 19.6}}, "300 °C": {"log10_of_the_rate_per_s": {"ωB97M-V": -16.5, "PBE0-D3(BJ)": -20.0, "r²SCAN-D4": -20.8, "ωB97M(2)": -22.7, "CCSD(T)": -21.0}, "spread_across_methods_in_powers_of_ten": 6.2, "in_ωB97M-V": {"set_by": "the products' parting", "ΔH_kJ_per_mol": 395, "log10_of_the_prefactor_of_exp(−ΔH/RT)_per_s": 19.5}}, "400 °C": {"log10_of_the_rate_per_s": {"ωB97M-V": -11.1, "PBE0-D3(BJ)": -14.2, "r²SCAN-D4": -14.8, "ωB97M(2)": -16.4, "CCSD(T)": -15.0}, "spread_across_methods_in_powers_of_ten": 5.3, "in_ωB97M-V": {"set_by": "the products' parting", "ΔH_kJ_per_mol": 394, "log10_of_the_prefactor_of_exp(−ΔH/RT)_per_s": 19.4}}}, "species": [{"species": "IrCl(cod)", "name": "chloro(1,5-cyclooctadiene)iridium", "formula": "C8H12ClIr", "spin": "singlet", "spins_tried": ["singlet", "triplet"], "starts_relaxed": {"by the learned potential": 46, "by DFT, until clearly higher": 2}, "in_PBE0-D3(BJ)": {"bonds_to_the_centre": [{"ligand": "Cl", "count": 1, "distances_Å": {"Ir–Cl": 2.269}, "bond_order": 0.57, "relaxed_force_constant_N_per_m": 218, "ligand's_intrinsic_charge_e": -0.53}, {"ligand": "cod", "count": 1, "binds": "by 4 of its 4 possible donor atoms", "distances_Å": {"Ir–C": [2.041, 2.045, 2.084, 2.104]}, "sum_of_those_bonds'_orders": 2.62, "ligand's_intrinsic_charge_e": -0.11}], "angles_degrees": {"Cl–Ir–cod": [145]}, "centre's_charge_e": {"intrinsic": 0.63, "Bader": 0.57}, "dipole_moment_D": 4.38, "highest_filled_level_eV": -6.33, "orbital_gap_eV": 4.27, "zero_point_energy_kJ_per_mol": 484.7, "entropy_at_298_K_J_per_mol_K": 414, "strongest_harmonic_infrared_bands_[cm⁻¹,km/mol]": [[359, 36], [3030, 68], [3072, 62], [3109, 39], [3124, 39]], "atoms_Å": "Ir 0.000 0.000 0.000; Cl -0.595 -2.079 0.685; C 1.963 1.672 -1.625; C 2.674 0.368 -1.256; C 2.015 -0.316 -0.089; C 1.662 0.338 1.144; C 1.971 1.796 1.428; C 0.788 2.691 1.051; C -0.040 2.083 -0.055; C 0.490 1.598 -1.278; H 2.420 2.522 -1.115; H 2.078 1.865 -2.693; H 3.737 0.537 -1.046; H 2.635 -0.321 -2.103; H 2.214 -1.384 -0.025; H 1.616 -0.302 2.022; H 2.202 1.915 2.487; H 2.872 2.087 0.885; H 1.129 3.696 0.779; H 0.138 2.810 1.921; H -1.079 2.415 -0.071; H -0.186 1.585 -2.131"}}, {"species": "IrCl", "name": "iridium monochloride", "formula": "ClIr", "spin": "triplet", "⟨S²⟩_in_ωB97M-V": 2.007, "spins_tried": ["singlet", "triplet", "quintet"], "electronic_energies_of_other_low_spins_over_this_one_kJ_per_mol": {"broken-symmetry singlet (a mixture of spins, with ⟨S²⟩ = 1.00 in ωB97M-V)": {"ωB97M-V": 34.3, "PBE0-D3(BJ)": 31.5, "r²SCAN-D4": 35.3, "ωB97M(2)": 32.3}}, "starts_relaxed": {"by the learned potential": 30, "by DFT, until clearly higher": 3}, "in_PBE0-D3(BJ)": {"bonds_to_the_centre": [{"ligand": "Cl", "count": 1, "distances_Å": {"Ir–Cl": 2.146}, "bond_order": 1.13, "relaxed_force_constant_N_per_m": 291, "ligand's_intrinsic_charge_e": -0.28}], "centre's_charge_e": {"intrinsic": 0.28, "Bader": 0.35}, "centre's_intrinsic_spin_population": 1.88, "dipole_moment_D": 2.89, "highest_filled_level_eV": -6.76, "orbital_gap_eV": 3.25, "zero_point_energy_kJ_per_mol": 2.4, "entropy_at_298_K_J_per_mol_K": 256, "strongest_harmonic_infrared_bands_[cm⁻¹,km/mol]": [[406, 27]], "atoms_Å": "Ir 0.000 0.000 0.000; Cl -2.116 -0.001 -0.358"}}, {"species": "cod", "name": "1,5-cyclooctadiene", "formula": "C8H12", "smiles": "C1=C\\CC/C=C\\CC/1", "spin": "singlet"}], "notes_on_the_results": {"doubts": ["ωB97M-V's reaction energy is 50 kJ/mol below CCSD(T)'s 483 (both electronic), so the main value is unsure."]}, "run_times": ["search over shapes, conformers and spins, with the learned potential OrbMol-v2, 3 runs (2 to 22 atoms): 12 to 116 s each on 4 vCPUs (AMD EPYC).", "PBE0-D3(BJ) relaxations and vibrations, in the DFT code (22 atoms): 325 s on 16 vCPUs (AMD EPYC).", "single points in four functionals, with PBE0's charges and bond orders, in the DFT code (22 atoms): 373 s on 16 vCPUs (AMD EPYC).", "PBE0-D3(BJ) relaxations and vibrations, in the DFT code (2 atoms): 337 s on 4 vCPUs (AMD EPYC).", "single points in four functionals, with PBE0's charges and bond orders, in the DFT code, 2 runs (2 atoms): 152 to 252 s each on 4 vCPUs (AMD EPYC).", "PBE0-D3(BJ) relaxations and vibrations, in the DFT code (20 atoms): 44 s on 8 vCPUs (AMD EPYC).", "single points in four functionals, with PBE0's charges and bond orders, in the DFT code (20 atoms): 51 s on 8 vCPUs (AMD EPYC).", "PBE0 single points without and with spin–orbit coupling, in the DFT code, 2 runs (20 to 22 atoms): 7 to 30 s each on 8 vCPUs (AMD EPYC).", "CCSD(T) in a triple-zeta basis, and MP2 in a quadruple-zeta one, in the DFT code (22 atoms): 41 s on one H200.", "PBE0 single points without and with spin–orbit coupling, in the DFT code (2 atoms): 21 s on 4 vCPUs (AMD EPYC).", "CCSD(T) in a triple-zeta basis, and MP2 in a quadruple-zeta one, in the DFT code (2 atoms): 57 s on 8 vCPUs (AMD EPYC).", "CCSD(T) in a triple-zeta basis, and MP2 in a quadruple-zeta one, in the DFT code (20 atoms): 336 s on 16 vCPUs (AMD EPYC).", "PBE0-D3(BJ) single points of the two unrelaxed fragments, in the DFT code (2 atoms): 16 s on 8 vCPUs (AMD EPYC)."]}